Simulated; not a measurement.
{"formula": "Rb3CuTe2", "space_group": "R-3c", "property": "effective masses", "method": {"name": "r²SCAN+rVV10 without spin–orbit coupling or phonons, as the bare bands' conductivity masses, averaged over each edge's carriers at 300 K", "program": "The DFT code and BoltzTraP2 26.3.1", "known_error": "We have no test on bands as narrow as its holes', whose masses depend strongly on the functional, and whose real carriers often hop as small polarons, while in our tests the electrons' masses of 12 semiconductors were 8% off HSE06's."}, "notes": ["A carrier's mass is the harmonic mean over directions.", "The distance to the next band is the least at one k-point, among the states within 0.1 eV of the edge.", "Spin–orbit coupling on its heavy atoms can change the masses markedly.", "Coordinates of k are in the reciprocal axes of the conventional cell.", "The remaining notes are on the crystal's structure and ground state.", "r²SCAN+rVV10 puts Cu's and Ag's filled d levels too high, so such a compound's gap is typically 0.6 to 1.1 eV too narrow, and can close.", "With spin–orbit coupling a gap in r²SCAN+rVV10 is usually too narrow, so it needn't be nearer the real one than the gap without."], "structure": {"cell": {"a": 9.825, "c": 19.103}, "sites": [["Rb", "18e", 0.288, 0, 0.25], ["Cu", "6b", 0, 0, 0], ["Te", "12c", 0, 0, 0.1267]], "relaxed_in": "r²SCAN+rVV10", "starting_structure": "a calculated one from the Alexandria database"}, "values": {"electron_mass_mₑ": 0.34, "electron_masses_by_direction_mₑ": {"in the ab plane": 0.39, "along c": 0.28}, "electron_density_of_states_mass_mₑ": 0.34, "effective_density_of_conduction_states_at_300_K_per_cm3": 5e+18, "conduction_bottom_at": "Γ", "distance_to_the_next_conduction_band_eV": 0.79, "hole_mass_mₑ": 11, "hole_masses_by_direction_mₑ": {"in the ab plane": 26, "along c": 5.0}, "hole_density_of_states_mass_mₑ": 15, "effective_density_of_valence_states_at_300_K_per_cm3": 1.5e+21, "valence_top_at": "zone-boundary point k = (0, 0.5, 1)", "distance_to_the_next_valence_band_eV": 0.0}, "ground_state": {"method": "r²SCAN+rVV10", "program": "dft", "energy_above_hull_meV_per_atom": 57, "magnetic_order": "none"}, "run_times": {"this_property": ["r²SCAN+rVV10 single point with band energies (12 atoms, 3×3×3 k-mesh, bands at 19 k-points): 33 s on 4 vCPUs (Intel Xeon).", "r²SCAN+rVV10 single point with band energies, 5 runs (12 atoms, 3×3×3 k-mesh): from 7 s (bands at 34 k-points) to 23 s (bands at 320 k-points) on 16 vCPUs, summing to 88 s.", "BoltzTraP2, band interpolation and Boltzmann transport (12 atoms, 5 bands, 271 irreducible k-points): 6 s on 4 vCPUs (Intel Xeon).", "Together these used 26 vCPU-minutes."]}}